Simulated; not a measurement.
{"formula": "NiS", "space_group": "P6_3/mmc", "property": "relaxed structure and ground state", "method": {"name": "rev-vdW-DF2", "program": "VASP 6.6.1", "in_general": "The crystal is relaxed with density functional theory in VASP, a plane-wave PAW code, using rev-vdW-DF2, a nonlocal van der Waals functional, with spin. DFT starts from a learned potential's guess (PET-MAD or PET-OMat) where that lies near the starting structure, and from the starting structure too where the guess goes far. A few collinear magnetic orders are tried wherever a moment survives, and the relaxation keeps the starting symmetry unless such an order lowers it. All this is at 0 K, for perfectly ordered crystals, without zero-point energy, spin–orbit coupling or a Hubbard U. VASP gives the energies, forces and stresses, and our own optimiser moves the atoms and the cell, with the stress corrected for the finite cutoff."}, "values": {"volume_Å3_per_atom": 13.22, "density_g_per_cm3": 5.7, "formation_energy_eV_per_atom": -0.356, "band_gap_eV": 0.0, "magnetic_order": "none"}, "structure": {"cell": {"a": 3.437, "c": 5.168}, "sites": [["Ni", "2a", 0, 0, 0], ["S", "2c", "1/3", "2/3", 0.25]], "relaxed_in": "rev-vdW-DF2", "starting_structure": "a measured one from the Crystallography Open Database", "before_relaxation": {"space_group": "P6_3/mmc", "cell": {"a": 3.439, "c": 5.351}, "sites": [["Ni", "2a", 0, 0, 0], ["S", "2c", "1/3", "2/3", 0.25]]}}, "measured": ["Measured at 300 K: a = 3.439 Å and c = 5.351 Å (Trahan et al., Physical Review B, 1970; COD 9009240). The relaxed volume is 3.5% smaller."], "notes_on_the_results": {"notes": ["Relaxed NiS: space group P6_3/mmc, 4 atoms in the primitive cell, 13.22 Å³ per atom, 5.70 g/cm³", "Neighbours: Ni has 6 S at 2.37 Å and 2 Ni at 2.58 Å [NiS₆ octahedron, angles 87 to 93°]. S has 6 Ni at 2.37 Å.", "Formation energy: −0.356 eV per atom, from ferromagnetic fcc Ni (space group Fm-3m) and orthorhombic S₈ (space group Fddd).", "Magnetism: no moments. No lower state came from starting with parallel or opposed spins.", "Band gap (rev-vdW-DF2): none, so it is a metal. The density of states at the Fermi level, averaged over about 0.1 eV, is 0.62 per eV per atom."]}, "run_times": {"this_calculation": ["VASP, rev-vdW-DF2 single point, 11 runs (light settings): from 21 s (4 atoms, 600 k-points) to 1.8 min (8 atoms, 300 k-points, spin-polarised) on 16 vCPUs, summing to 9.8 min.", "The learned potential PET-OMat, finite-difference Hessian to precondition DFT's relaxation, 2 runs (4 atoms): 10 to 11 s each on 4 vCPUs (AMD EPYC).", "VASP, rev-vdW-DF2 relaxation, 2 runs (4 atoms, 3 steps): 71 s (486 k-points) and 96 s (2,816 k-points) on 16 vCPUs (AMD EPYC).", "VASP, rev-vdW-DF2 single point with band energies (4 atoms, 1,152 k-points, bands at 174 k-points): 53 s on 16 vCPUs (Intel Xeon).", "Together these used 3.6 vCPU-hours."]}}